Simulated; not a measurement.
{"formula": "Hf2NbMn9", "space_group": "R-3m", "property": "relaxed structure and formation energy", "method": {"name": "r²SCAN", "program": "dft", "known_error": "On magnetic metals in our tests, it missed measured formation enthalpies by 0.08 eV per atom and volumes by 2% on average. Its competing phases and elements may have used any of our builds. Put on one zero, their energies agreed within 0.13 meV per atom in nine of ten, but about one magnetic run in fifty ended in another state."}, "notes": ["A learned potential took the relaxation's first steps, and DFT finished it. No distortion of lower symmetry was looked for, except any that an order of spins or orbitals brings, so the crystal may be unstable against one.", "The values with spin–orbit coupling rest on a further run, with no atom moved and the spins started along c. All the others leave it out.", "The hull is built from a list of measured and predicted phases of these elements, in the same method. Most of those were relaxed by a learned potential and then loosely by DFT, which in a few left the potential's cell as it was.", "In our tests the cohesive energies of 22 transition metals missed by 0.4 eV per atom on average, and a compound carries its elements' errors in proportion.", "The states at the Fermi level are averaged over about 0.1 eV.", "A label such as Mn1 counts that element's sites, in the structure's order.", "The formation energy is relative to hcp Hf, bcc Nb and antiferromagnetic δ-Mn (lower in r²SCAN than its usual form).", "Our list of phases has no other structure of this formula, so none was compared.", "r²SCAN can give a metal moments that are too large, or that the real one lacks, and can choose the wrong order.", "r²SCAN's large moments on Mn made several metals' volumes over 5% too large in our tests."], "caution": "Some of these results are doubtful; see the notes after them.", "structure": {"cell": {"a": 5.112, "c": 24.2}, "sites": [["Hf", "6c", 0, 0, 0.1389], ["Nb", "3a", 0, 0, 0], ["Mn", "3b", 0, 0, 0.5], ["Mn", "6c", 0, 0, 0.3362], ["Mn", "18h", 0.1619, 0.8381, 0.249]], "relaxed_in": "r²SCAN", "before_relaxation": {"source": "a calculated one from the Alexandria database", "space_group": "R-3m", "cell": {"a": 4.802, "c": 23.879}, "sites": [["Hf", "6c", 0, 0, 0.1411], ["Nb", "3a", 0, 0, 0], ["Mn", "3b", 0, 0, 0.5], ["Mn", "6c", 0, 0, 0.3377], ["Mn", "18h", 0.161, 0.839, 0.2511]]}}, "values": {"formation_energy_eV_per_atom": 0.009, "energy_above_hull_meV_per_atom": 118, "cohesive_energy_eV_per_atom": 4.01, "band_gap_eV": 0.0, "states_at_fermi_level_per_eV_per_atom": 0.72, "unenhanced_sommerfeld_coefficient_mJ_per_K2_per_mol_of_atoms": 1.71, "density_g_per_cm3": 8.59, "volume_Å3_per_atom": 15.21, "magnetic_order": "antiferromagnetic", "kind_of_order_is_decided_in_this_method": true, "net_moment_μB_per_formula_unit": 0.0, "formation_energy_with_spin_orbit_eV_per_atom": 0.006, "band_gap_with_spin_orbit_eV": 0.0, "states_at_fermi_level_with_spin_orbit_per_eV_per_atom": 0.73, "dimensions_of_bonding": 3, "is_polar": false, "nearest_neighbours_Å": {"Mn–Mn": 2.48, "Hf–Mn": 2.88, "Nb–Mn": 2.95}, "neighbours": {"Hf": "12 Mn (6 at 2.88 and 6 at 3.03 Å), 3 Hf at 3.24 Å and 1 Nb at 3.36 Å", "Nb": "18 Mn (6 at 2.95 and 12 at 3.27 Å) and 2 Hf at 3.36 Å", "Mn1": "6 Mn at 2.50 Å and 6 Hf at 3.03 Å [icosahedron]", "Mn2": "9 Mn (3 at 2.49, 3 at 2.55 and 3 at 2.95 Å) and 3 Nb at 2.95 Å", "Mn3": "7 Mn at 2.48 to 2.63 Å, 3 Hf (2 at 2.88 and 1 at 3.03 Å) and 2 Nb at 3.27 Å [icosahedron]"}, "lowest_mixture_of_other_formulas": [{"formula": "HfMn2", "space_group": "P6_3/mmc", "share_of_atoms": 0.417, "formation_energy_eV_per_atom": -0.192, "structure_is_from": "the Materials Project"}, {"formula": "HfNb3Mn8", "space_group": "Cm", "share_of_atoms": 0.333, "formation_energy_eV_per_atom": -0.088, "structure_is_from": "Alexandria"}, {"formula": "Mn", "share_of_atoms": 0.25}], "energy_above_that_mixture_meV_per_atom": 118}, "notes_on_the_results": {"notes": ["In its magnetic order, a distortion strains the crystal by up to 1.9% and shifts atoms by up to 0.08 Å, which is averaged out in the structure that is given."]}, "run_times": {"relaxation_and_ground_state": ["The learned potential PET-OMat, first guess at the structure, which DFT may not use (12 atoms): 10 s on 4 vCPUs (AMD EPYC).", "r²SCAN single point, 4 runs (12 atoms, spin-polarised): from 45 s (64 k-points) to 2.7 min (256 k-points, light settings) on 4 vCPUs, summing to 6.1 min.", "r²SCAN single point (12 atoms, 256 k-points, spin-polarised, light settings): 8.0 min on 16 vCPUs (Intel Xeon).", "r²SCAN relaxation, 17 runs (spin-polarised): from 11 s (12 atoms, 196 k-points, 3 steps) to 5.2 min (24 atoms, 128 k-points, 11 steps) on 16 vCPUs (Intel Xeon), summing to 24 min.", "r²SCAN single point, 21 runs (12 atoms): from 19 s (49 k-points, spin-polarised) to 65 s (256 k-points, spin-polarised, light settings) on 4 vCPUs, summing to 15 min.", "r²SCAN single point, 54 runs (spin-polarised): from 16 s (12 atoms, 256 k-points, light settings) to 7.2 min (24 atoms, 289 k-points) on 16 vCPUs (Intel Xeon), summing to 57 min.", "r²SCAN single point with band energies (24 atoms, 270 k-points, bands at 180 k-points, spin-polarised): 3.7 min on 16 vCPUs (Intel Xeon).", "r²SCAN single point with density of states (24 atoms, 64 k-points, 512-point k-mesh for the density of states, spin-polarised): 2.5 min on 16 vCPUs (Intel Xeon).", "r²SCAN+SOC single point with density of states (24 atoms, 64 k-points, 512-point k-mesh for the density of states): 5.5 min on 16 vCPUs (Intel Xeon).", "Together these used 28 vCPU-hours."]}}